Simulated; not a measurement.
{"formula": "Mg5Pt", "space_group": "Pmma", "property": "orbital make-up of the electronic states", "method": {"name": "r²SCAN, with Löwdin's projections of the states", "program": "our DFT code", "known_error": "In our tests on 61 crystals, our DFT code and VASP agreed within 0.05 eV on a centre and 1 point on a share nine times in ten, but another choice of orbitals often changes a share by 10 to 60% of itself, and typically moves a centre by 0.1 eV, or by 0.3 for an early metal's d and 0.7 for a metal's p."}, "notes": ["Our DFT code projects the states on free atoms' orbitals, made orthogonal by Löwdin's method, and our own script averages over energy, so counts and shares are approximate.", "A shell's centre is the mean energy of the middle 80% of its filled states, over all its element's atoms, and its marks are the means around their 10% and 90% points. Its count includes its share of the bonds, so a formally empty shell has one too.", "Energies are from the Fermi level, and states are counted down to −12 eV. A shell may have gaps between its marks, so its centre is a mean and needn't be a level. Weight in a distant band can pull a mark far out, and the centre too.", "Densities of states are of both spins, and are converged to about 5%, except beside narrow peaks and in dips. Those at the Fermi level are averaged over about 0.1 eV, so beside a steep edge they take in its tail.", "These states are calculated without spin–orbit coupling, which would split Pt 5d."], "caution": "Some of these results are doubtful; see the notes after them.", "structure": {"cell": {"a": 9.119, "b": 3.896, "c": 7.238}, "sites": [["Mg", "2a", 0, 0, 0], ["Mg", "2e", 0.25, 0, 0.4224], ["Mg", "2f", 0.25, 0.5, 0.0703], ["Mg", "4j", 0.0705, 0.5, 0.6889], ["Pt", "2e", 0.25, 0, 0.8048]], "relaxed_in": "r²SCAN", "starting_structure": "a calculated one from the Alexandria database"}, "values": {"filled_shells": {"Pt 5d": {"electrons_per_atom": 9.6, "centre_eV": -3.6, "lower_mark_eV": -4.3, "upper_mark_eV": -2.5}}, "states_at_the_fermi_level_per_eV_per_atom": 0.45, "mean_states_per_eV_per_atom_in_ranges_from_the_fermi_level": {"−1.5 to 0 eV": 0.37, "−0.3 to 0 eV": 0.41, "0 to 0.3 eV": 0.42, "0 to 1.5 eV": 0.36}, "shares_at_the_fermi_level_percent": {"Pt 5d": 5, "the rest": 95}, "states_at_the_fermi_level_per_eV_per_atom_of_its_element": {"Pt 5d": 0.13}}, "ground_state": {"method": "r²SCAN", "program": "our DFT code", "energy_above_hull_meV_per_atom": 74, "magnetic_order": "none"}, "notes_on_the_results": {"notes": ["Within 1.5 eV of the Fermi level the density of states, per eV and atom and averaged over about 0.1 eV, is highest (0.46) at +0.05 eV. Within 1.5 eV of the Fermi level it is lowest (0.32) at +1.45 eV.", "The rest of the states lies in shells that aren't named, such as most elements' outer s, or in no orbital, as between the atoms. At the Fermi level it is so large that the named shells are a poor description. Most metals' empty p shells aren't projected on, so their neighbours' counts and shares take in part of that weight."]}, "run_times": {"this_property": ["Our DFT code, r²SCAN single point with density of states (12 atoms, 180 k-points, 1,224-point k-mesh for the density of states): 35 s on 16 vCPUs (Intel Xeon)."]}}